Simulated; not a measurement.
{"material": "MgGa₂ on 4H-SiC(000-1)", "family": "contacts to silicon carbide", "design": {"semiconductor": "4H-SiC", "face": "(000-1)", "contact": "MgGa2"}, "name": "MgGa₂ on 4H-SiC(000-1)", "semiconductor": "4H-SiC", "semiconductor_face": "(000-1)", "contact": "MgGa2", "contact_structure": "relaxed from COD 1523559", "contact_space_group": "P6_3/mmc", "spin": "none, so any magnetic order is left out", "terminating_element": null, "segregated_element": null, "method": "Periodic cells of alternating semiconductor and contact, each with two interfaces and its own orientation of the contact, which takes the strain. The learned potential PET-MAD chose each cell's endings and arrangement. Our DFT code then relaxed all but the semiconductor's middle in r²SCAN (PAW, 480 eV). A barrier joins r²SCAN's Fermi level to the bulk's HSE06 band edges through the electrostatic potential in that middle, with spin–orbit coupling in the valence edge. It is the named face's, and the interface energy is the mean of that face's and the opposite one's. The interface energy is against the bulk semiconductor and the strained contact, whose strain energy is the learned potential's, at the chemical potentials given, which are in the middle of any range that is left free, and against the pure element for any added atoms. That with no reservoir has each cell at the potentials that favour it least, of those that the two crystals allow. A relaxation has settled once its forces are under 0.12 eV/Å and the next step promises under 0.03 eV, or once they are under 0.35 eV/Å and two steps have gained under 0.03 eV.", "check_against_measurements": {"summary": "This method failed its comparison with measurements on such contacts. Against 8 published barriers of cleanly laid or reacted contacts on bare 6H-SiC, it was 0.39 eV off (root mean square), and 0.18 eV too high on average. Seven more, on oxygen-covered 3C-SiC, were 0.71 eV too low. Over all 15, the difference between two contacts was 0.51 eV off, which is worse than the 0.41 eV of predicting none, and had the right sign in only 12 of 23 pairs that differ by 0.2 eV or more. Most compounds, and interface energies, are unchecked. The calculated gaps are 0.11 to 0.14 eV under the measured ones in Hara's thesis (Kyoto University). So these values are this method's, and aren't known to be a real contact's.", "properties": {}}, "notes": ["on this polar face the barrier is rough, as the potential's slope in the semiconductor's middle is followed in a straight line to the face", "every interface is clean and at 0 K; the search lets the outer 3 to 4 Å of each crystal mix, which for a reactive metal can take up most or all of the contact, as that may be only 11 Å thick", "the search is short and can miss the lowest arrangement, and the barriers have no image lowering or band bending", "the k-mesh is shifted to leave out the zone's centre, so states at a band's very edge aren't sampled; a negative barrier means that the Fermi level lies in the band, and its size is rough", "VASP supplied the band edges' small steps from the k-mesh to the true extrema, and the spin–orbit shift", "the search could add or remove outer atoms, so the element that meets the contact needn't be the one that usually ends this face"], "electron_barrier_eV": 2.43, "hole_barrier_eV": 0.71, "hse06_band_gap_eV": 3.14, "interface_energy_J_per_m2": 1.32, "interface_energy_with_no_reservoir_J_per_m2": 1.35, "values_are": "means over the cells", "cells_without_a_result": 0, "barrier_standard_error_eV": 0.19, "barrier_standard_error_is": "from the 0.27 eV by which such a contact's cells usually scatter", "chemical_potentials_against_the_elements_eV": {"Si": -0.36, "C": -0.36, "Mg": -0.22, "Ga": -0.11}, "cells": [{"contact_face": "(10-10)", "contact_strains_percent": [1.4, -4.9], "area_angstrom2": 57.4, "formula": "C63Ga26Mg11Si63", "electron_barrier_eV": 2.45, "hole_barrier_eV": 0.69, "interface_energy_J_per_m2": 1.41, "rough_electron_barrier_at_the_opposite_face_eV": 1.64, "k_mesh": [4, 4, 1], "largest_force_eV_per_angstrom": 0.077, "relaxation_settled": true, "thickest_mixed_layer_angstrom": 0.0, "contact_atoms": 37, "contact_atoms_over_3.6_angstrom_from_the_semiconductors": 23, "structure_from_the_learned_potential": {"lattice_angstrom": [[6.152, 5.327, 0.0], [-7.689, 2.664, 0.0], [3.187, -0.553, 34.844]], "species": ["Ga", "Ga", "Ga", "Mg", "Ga", "Ga", "Ga", "Ga", "Ga", "Ga", "Si", "Si", "Si", "Si", "Si", "Si", "Si", "C", "C", "C", "C", "C", "C", "C", "Si", "Si", "Si", "Si", "Si", "Si", "Si", "C", "C", "C", "C", "C", "C", "C", "Si", "Si", "Si", "Si", "Si", "Si", "Si", "C", "C", "C", "C", "C", "C", "C", "Si", "Si", "Si", "Si", "Si", "Si", "Si", "C", "C", "C", "C", "C", "C", "C", "Si", "Si", "Si", "Si", "Si", "Si", "Si", "C", "C", "C", "C", "C", "C", "C", "Si", "Si", "Si", "Si", "Si", "Si", "Si", "C", "C", "C", "C", "C", "C", "C", "Si", "Si", "Si", "Si", "Si", "Si", "Si", "C", "C", "C", "C", "C", "C", "C", "Si", "Si", "Si", "Si", "Si", "Si", "Si", "C", "C", "C", "C", "C", "C", "C", "Si", "Si", "Si", "Si", "Si", "Si", "Si", "C", "C", "C", "C", "C", "C", "C", "Ga", "Ga", "Ga", "Ga", "Ga", "Mg", "Mg", "Ga", "Ga", "Ga", "Ga", "Mg", "Mg", "Mg", "Mg", "Ga", "Ga", "Ga", "Ga", "Ga", "Ga", "Ga", "Ga", "Mg", "Mg", "Mg", "Mg"], "cartesian_positions_angstrom": [[0.56, 1.669, -14.404], [1.708, 6.101, -14.513], [-3.274, 3.227, -14.616], [-5.303, 2.914, -12.866], [-1.279, 2.922, -12.945], [-0.204, 5.446, -12.839], [-1.866, 7.683, -12.887], [1.54, 3.113, -12.706], [-2.986, 5.245, -12.862], [3.232, 5.003, -12.854], [-4.61, 2.667, -10.395], [-1.529, 2.677, -10.421], [0.006, 5.345, -10.393], [-7.692, 2.672, -10.41], [-3.074, 5.308, -10.391], [1.538, 2.668, -10.35], [3.082, 5.325, -10.407], [-3.067, 3.542, -9.765], [1.548, 6.21, -9.77], [-6.163, 3.554, -9.752], [-0.006, 3.566, -9.759], [-1.542, 6.221, -9.77], [-1.539, 0.901, -9.792], [3.087, 3.551, -9.757], [-3.071, 3.552, -7.874], [1.542, 6.213, -7.876], [-6.156, 3.553, -7.867], [-0.005, 3.559, -7.867], [-1.538, 6.221, -7.875], [-1.538, 0.896, -7.885], [3.081, 3.554, -7.867], [-3.075, 1.777, -7.257], [-4.612, 4.439, -7.256], [0.002, 7.103, -7.256], [-1.541, 4.447, -7.25], [-0.005, 1.781, -7.253], [1.538, 4.44, -7.253], [4.616, 4.449, -7.257], [-0.002, 1.778, -5.354], [1.538, 4.442, -5.354], [-4.613, 4.441, -5.355], [4.614, 4.444, -5.356], [-3.075, 1.777, -5.356], [-1.54, 4.442, -5.353], [0.001, 7.105, -5.355], [-6.152, 3.554, -4.724], [3.076, 3.554, -4.725], [-3.076, 3.552, -4.723], [-1.539, 6.218, -4.724], [-1.538, 0.89, -4.722], [-0.001, 3.554, -4.723], [1.538, 6.217, -4.723], [-6.152, 3.552, -2.832], [3.076, 3.552, -2.832], [-3.076, 3.552, -2.832], [-1.538, 6.215, -2.832], [-1.538, 0.888, -2.832], [0.0, 3.552, -2.832], [1.538, 6.215, -2.832], [-4.614, 2.664, -2.209], [-3.076, 5.327, -2.209], [-1.538, 2.664, -2.209], [0.0, 5.327, -2.209], [0.0, 0.0, -2.209], [1.538, 2.664, -2.209], [3.076, 5.327, -2.209], [-4.614, 2.664, -0.315], [-3.076, 5.327, -0.315], [-1.538, 2.664, -0.315], [0.0, 5.327, -0.315], [0.0, 0.0, -0.315], [1.538, 2.664, -0.315], [3.076, 5.327, -0.315], [-6.152, 3.552, 0.315], [3.076, 3.552, 0.315], [-3.076, 3.552, 0.315], [-1.538, 6.215, 0.315], [-1.538, 0.888, 0.315], [0.0, 3.552, 0.315], [1.538, 6.215, 0.315], [-6.152, 3.552, 2.203], [3.076, 3.552, 2.203], [-3.076, 3.552, 2.203], [-1.538, 6.215, 2.203], [-1.538, 0.888, 2.203], [0.0, 3.552, 2.203], [1.538, 6.215, 2.203], [0.0, 1.776, 2.826], [1.538, 4.44, 2.826], [-4.614, 4.44, 2.826], [4.614, 4.44, 2.826], [-3.076, 1.776, 2.826], [-1.538, 4.44, 2.826], [0.0, 7.103, 2.826], [-0.004, 1.775, 4.73], [1.537, 4.44, 4.726], [-4.615, 4.439, 4.728], [4.613, 4.44, 4.728], [-3.072, 1.774, 4.728], [-1.537, 4.44, 4.727], [0.001, 7.103, 4.726], [-6.155, 3.55, 5.353], [3.074, 3.553, 5.352], [-3.076, 3.55, 5.35], [-1.537, 6.218, 5.352], [-1.538, 0.884, 5.364], [-0.0, 3.551, 5.354], [1.54, 6.215, 5.351], [-3.071, 3.543, 7.245], [1.539, 6.209, 7.248], [-1.532, 6.219, 7.25], [-6.158, 3.548, 7.25], [3.072, 3.557, 7.25], [-0.003, 3.548, 7.256], [-1.539, 0.884, 7.273], [-3.076, 5.326, 7.842], [-4.619, 2.659, 7.852], [-1.538, 2.659, 7.87], [1.543, 2.658, 7.858], [-7.686, 2.658, 7.892], [0.002, 5.329, 7.86], [3.068, 5.328, 7.892], [-3.079, 5.318, 9.727], [-4.623, 2.661, 9.744], [1.526, 2.674, 9.768], [6.134, 5.324, 9.829], [-0.002, 5.305, 9.77], [-1.511, 2.646, 9.804], [3.088, 5.346, 9.829], [-3.077, 3.54, 10.311], [-1.546, 6.178, 10.361], [3.077, 3.549, 10.36], [-6.147, 3.56, 10.379], [-1.534, 0.887, 10.412], [0.011, 3.55, 10.346], [1.514, 6.229, 10.395], [-3.29, 3.563, 12.289], [-1.657, 5.871, 12.369], [3.437, 3.379, 12.344], [-5.95, 3.715, 12.396], [1.403, 6.542, 12.417], [-1.429, 0.915, 12.564], [0.404, 3.785, 12.414], [-0.866, 7.443, 14.065], [2.677, 5.172, 14.095], [-1.662, 3.472, 14.11], [1.876, 2.718, 14.447], [-0.677, 1.392, 15.589], [-4.389, 2.753, 14.975], [0.239, 4.981, 15.473], [-3.053, 5.976, 15.285], [1.783, 1.879, 16.825], [-2.178, 3.452, 16.582], [-0.615, 7.406, 16.676], [2.922, 5.837, 16.529], [0.054, 3.45, 17.85], [-3.74, 4.761, 18.031], [0.876, 5.924, 18.095], [4.797, 4.624, 17.898], [-2.792, 1.932, 18.829], [-6.289, 2.884, 19.478], [-1.442, 5.213, 19.713], [2.401, 3.946, 19.451]]}, "structure_relaxed_in_r2scan": {"lattice_angstrom": [[6.152, 5.327, 0.0], [-7.689, 2.664, 0.0], [3.294, -0.498, 34.832]], "species": ["Ga", "Ga", "Ga", "Mg", "Ga", "Ga", "Ga", "Ga", "Ga", "Ga", "Si", "Si", "Si", "Si", "Si", "Si", "Si", "C", "C", "C", "C", "C", "C", "C", "Si", "Si", "Si", "Si", "Si", "Si", "Si", "C", "C", "C", "C", "C", "C", "C", "Si", "Si", "Si", "Si", "Si", "Si", "Si", "C", "C", "C", "C", "C", "C", "C", "Si", "Si", "Si", "Si", "Si", "Si", "Si", "C", "C", "C", "C", "C", "C", "C", "Si", "Si", "Si", "Si", "Si", "Si", "Si", "C", "C", "C", "C", "C", "C", "C", "Si", "Si", "Si", "Si", "Si", "Si", "Si", "C", "C", "C", "C", "C", "C", "C", "Si", "Si", "Si", "Si", "Si", "Si", "Si", "C", "C", "C", "C", "C", "C", "C", "Si", "Si", "Si", "Si", "Si", "Si", "Si", "C", "C", "C", "C", "C", "C", "C", "Si", "Si", "Si", "Si", "Si", "Si", "Si", "C", "C", "C", "C", "C", "C", "C", "Ga", "Ga", "Ga", "Ga", "Ga", "Mg", "Mg", "Ga", "Ga", "Ga", "Ga", "Mg", "Mg", "Mg", "Mg", "Ga", "Ga", "Ga", "Ga", "Ga", "Ga", "Ga", "Ga", "Mg", "Mg", "Mg", "Mg"], "cartesian_positions_angstrom": [[0.49, 1.78, -14.395], [1.674, 6.02, -14.548], [-3.31, 3.116, -14.653], [-5.258, 2.896, -12.874], [-1.36, 2.939, -12.907], [-0.183, 5.468, -12.854], [-1.856, 7.695, -12.917], [1.626, 3.095, -12.704], [-3.002, 5.199, -12.873], [3.271, 5.024, -12.865], [-4.607, 2.667, -10.415], [-1.536, 2.671, -10.41], [0.014, 5.344, -10.392], [-7.687, 2.678, -10.417], [-3.072, 5.301, -10.391], [1.538, 2.668, -10.344], [3.083, 5.319, -10.395], [-3.062, 3.544, -9.757], [1.552, 6.21, -9.767], [-6.159, 3.556, -9.748], [-0.006, 3.566, -9.762], [-1.537, 6.224, -9.784], [-1.535, 0.897, -9.789], [3.092, 3.549, -9.756], [-3.07, 3.551, -7.869], [1.544, 6.213, -7.873], [-6.155, 3.555, -7.866], [-0.005, 3.56, -7.865], [-1.536, 6.221, -7.878], [-1.535, 0.896, -7.876], [3.083, 3.554, -7.863], [-3.073, 1.776, -7.251], [-4.61, 4.439, -7.253], [0.003, 7.104, -7.256], [-1.538, 4.448, -7.248], [-0.002, 1.783, -7.248], [1.541, 4.439, -7.249], [4.619, 4.448, -7.254], [-0.001, 1.779, -5.351], [1.54, 4.439, -5.351], [-4.612, 4.441, -5.353], [4.617, 4.444, -5.352], [-3.074, 1.776, -5.352], [-1.537, 4.445, -5.35], [0.002, 7.104, -5.354], [-6.151, 3.553, -4.727], [3.078, 3.553, -4.726], [-3.075, 3.552, -4.726], [-1.536, 6.219, -4.724], [-1.537, 0.89, -4.723], [0.0, 3.554, -4.724], [1.539, 6.216, -4.726], [-6.152, 3.552, -2.832], [3.076, 3.552, -2.832], [-3.076, 3.552, -2.832], [-1.538, 6.215, -2.832], [-1.538, 0.888, -2.832], [0.0, 3.552, -2.832], [1.538, 6.215, -2.832], [-4.614, 2.664, -2.209], [-3.076, 5.327, -2.209], [-1.538, 2.664, -2.209], [0.0, 5.327, -2.209], [0.0, 0.0, -2.209], [1.538, 2.664, -2.209], [3.076, 5.327, -2.209], [-4.614, 2.664, -0.315], [-3.076, 5.327, -0.315], [-1.538, 2.664, -0.315], [0.0, 5.327, -0.315], [0.0, 0.0, -0.315], [1.538, 2.664, -0.315], [3.076, 5.327, -0.315], [-6.152, 3.552, 0.315], [3.076, 3.552, 0.315], [-3.076, 3.552, 0.315], [-1.538, 6.215, 0.315], [-1.538, 0.888, 0.315], [0.0, 3.552, 0.315], [1.538, 6.215, 0.315], [-6.152, 3.552, 2.203], [3.076, 3.552, 2.203], [-3.076, 3.552, 2.203], [-1.538, 6.215, 2.203], [-1.538, 0.888, 2.203], [0.0, 3.552, 2.203], [1.538, 6.215, 2.203], [0.0, 1.776, 2.826], [1.538, 4.44, 2.826], [-4.614, 4.44, 2.826], [4.614, 4.44, 2.826], [-3.076, 1.776, 2.826], [-1.538, 4.44, 2.826], [0.0, 7.103, 2.826], [-0.002, 1.775, 4.726], [1.536, 4.44, 4.723], [-4.615, 4.44, 4.725], [4.613, 4.44, 4.725], [-3.074, 1.773, 4.725], [-1.538, 4.439, 4.724], [-0.001, 7.104, 4.723], [-6.154, 3.55, 5.354], [3.074, 3.554, 5.352], [-3.077, 3.55, 5.348], [-1.538, 6.216, 5.351], [-1.538, 0.885, 5.362], [-0.001, 3.551, 5.354], [1.538, 6.215, 5.352], [-3.071, 3.545, 7.238], [1.538, 6.21, 7.243], [-1.534, 6.22, 7.243], [-6.158, 3.548, 7.245], [3.068, 3.557, 7.243], [-0.003, 3.55, 7.25], [-1.54, 0.887, 7.264], [-3.079, 5.328, 7.84], [-4.618, 2.66, 7.853], [-1.538, 2.662, 7.872], [1.54, 2.658, 7.86], [-7.688, 2.658, 7.89], [0.002, 5.332, 7.863], [3.068, 5.328, 7.89], [-3.081, 5.32, 9.72], [-4.621, 2.667, 9.738], [1.518, 2.678, 9.761], [6.132, 5.33, 9.815], [-0.004, 5.308, 9.764], [-1.514, 2.651, 9.794], [3.091, 5.349, 9.814], [-3.078, 3.547, 10.322], [-1.547, 6.182, 10.363], [3.072, 3.555, 10.359], [-6.148, 3.562, 10.377], [-1.534, 0.893, 10.406], [0.007, 3.556, 10.349], [1.516, 6.232, 10.397], [-3.275, 3.548, 12.293], [-1.731, 5.919, 12.341], [3.377, 3.362, 12.328], [-5.952, 3.681, 12.374], [1.493, 6.559, 12.394], [-1.419, 0.918, 12.539], [0.381, 3.84, 12.397], [-0.887, 7.428, 14.029], [2.726, 5.166, 14.098], [-1.676, 3.56, 14.144], [1.851, 2.716, 14.406], [-0.727, 1.346, 15.616], [-4.378, 2.752, 14.929], [0.282, 4.96, 15.449], [-3.058, 5.988, 15.303], [1.793, 1.864, 16.747], [-2.189, 3.401, 16.609], [-0.608, 7.385, 16.593], [2.911, 5.861, 16.553], [0.066, 3.4, 17.811], [-3.756, 4.76, 17.998], [0.847, 5.907, 18.056], [4.819, 4.647, 17.85], [-2.884, 1.906, 18.931], [-6.175, 2.836, 19.454], [-1.38, 5.202, 19.692], [2.39, 3.973, 19.486]]}}, {"contact_face": "(0001)", "contact_strains_percent": [-4.9, -4.9], "area_angstrom2": 57.4, "formula": "C63Ga33Mg17Si63", "electron_barrier_eV": 2.41, "hole_barrier_eV": 0.73, "interface_energy_J_per_m2": 1.22, "rough_electron_barrier_at_the_opposite_face_eV": 1.63, "k_mesh": [4, 4, 1], "largest_force_eV_per_angstrom": 0.054, "relaxation_settled": true, "thickest_mixed_layer_angstrom": 0.0, "contact_atoms": 50, "contact_atoms_over_3.6_angstrom_from_the_semiconductors": 38, "structure_from_the_learned_potential": {"lattice_angstrom": [[6.152, 5.327, 0.0], [-7.689, 2.664, 0.0], [1.096, 1.48, 39.138]], "species": ["Mg", "Mg", "Mg", "Mg", "Ga", "Ga", "Ga", "Ga", "Ga", "Ga", "Ga", "Ga", "Ga", "Si", "Si", "Si", "Si", "Si", "Si", "Si", "C", "C", "C", "C", "C", "C", "C", "Si", "Si", "Si", "Si", "Si", "Si", "Si", "C", "C", "C", "C", "C", "C", "C", "Si", "Si", "Si", "Si", "Si", "Si", "Si", "C", "C", "C", "C", "C", "C", "C", "Si", "Si", "Si", "Si", "Si", "Si", "Si", "C", "C", "C", "C", "C", "C", "C", "Si", "Si", "Si", "Si", "Si", "Si", "Si", "C", "C", "C", "C", "C", "C", "C", "Si", "Si", "Si", "Si", "Si", "Si", "Si", "C", "C", "C", "C", "C", "C", "C", "Si", "Si", "Si", "Si", "Si", "Si", "Si", "C", "C", "C", "C", "C", "C", "C", "Si", "Si", "Si", "Si", "Si", "Si", "Si", "C", "C", "C", "C", "C", "C", "C", "Si", "Si", "Si", "Si", "Si", "Si", "Si", "C", "C", "C", "C", "C", "C", "C", "Mg", "Mg", "Mg", "Mg", "Mg", "Ga", "Ga", "Ga", "Ga", "Ga", "Ga", "Ga", "Ga", "Mg", "Mg", "Mg", "Mg", "Ga", "Ga", "Ga", "Ga", "Ga", "Ga", "Ga", "Ga", "Mg", "Mg", "Mg", "Mg", "Ga", "Ga", "Ga", "Ga", "Ga", "Ga", "Ga", "Ga"], "cartesian_positions_angstrom": [[3.744, 3.664, -15.162], [0.251, 3.969, -15.116], [-6.439, 3.496, -15.037], [-3.035, 3.341, -14.971], [1.576, 6.39, -14.419], [-1.604, 1.003, -14.442], [1.595, 2.69, -12.869], [-2.955, 5.203, -12.851], [-1.666, 7.679, -12.824], [-1.192, 2.967, -12.837], [-0.209, 5.472, -12.823], [3.085, 4.875, -12.792], [-4.823, 3.031, -12.794], [-1.52, 2.673, -10.406], [-1.548, 7.984, -10.396], [-4.619, 2.676, -10.396], [3.079, 5.321, -10.393], [1.538, 2.666, -10.392], [0.002, 5.339, -10.389], [-3.07, 5.321, -10.388], [-1.541, 0.897, -9.782], [1.546, 6.223, -9.783], [-3.069, 3.543, -9.772], [-6.163, 3.553, -9.764], [0.009, 3.563, -9.758], [3.081, 3.546, -9.757], [-1.539, 6.214, -9.75], [-1.538, 0.893, -7.879], [1.54, 6.219, -7.879], [-3.073, 3.552, -7.876], [-6.154, 3.554, -7.873], [0.001, 3.557, -7.869], [3.078, 3.552, -7.868], [-1.538, 6.216, -7.866], [-4.612, 4.439, -7.256], [-3.075, 1.777, -7.256], [0.003, 7.104, -7.255], [1.54, 4.444, -7.255], [-0.002, 1.779, -7.255], [4.614, 4.446, -7.254], [-1.539, 4.44, -7.25], [-0.001, 1.777, -5.355], [1.538, 4.443, -5.354], [-4.613, 4.44, -5.355], [4.614, 4.443, -5.354], [-3.075, 1.777, -5.354], [-1.538, 4.441, -5.353], [0.002, 7.105, -5.354], [-6.152, 3.553, -4.724], [3.076, 3.553, -4.724], [-3.076, 3.552, -4.723], [-1.538, 6.217, -4.724], [-1.538, 0.89, -4.723], [0.001, 3.553, -4.724], [1.539, 6.217, -4.723], [-6.152, 3.552, -2.832], [3.076, 3.552, -2.832], [-3.076, 3.552, -2.832], [-1.538, 6.215, -2.832], [-1.538, 0.888, -2.832], [0.0, 3.552, -2.832], [1.538, 6.215, -2.832], [-4.614, 2.664, -2.209], [-3.076, 5.327, -2.209], [-1.538, 2.664, -2.209], [0.0, 5.327, -2.209], [0.0, 0.0, -2.209], [1.538, 2.664, -2.209], [3.076, 5.327, -2.209], [-4.614, 2.664, -0.315], [-3.076, 5.327, -0.315], [-1.538, 2.664, -0.315], [0.0, 5.327, -0.315], [0.0, 0.0, -0.315], [1.538, 2.664, -0.315], [3.076, 5.327, -0.315], [-6.152, 3.552, 0.315], [3.076, 3.552, 0.315], [-3.076, 3.552, 0.315], [-1.538, 6.215, 0.315], [-1.538, 0.888, 0.315], [0.0, 3.552, 0.315], [1.538, 6.215, 0.315], [-6.152, 3.552, 2.203], [3.076, 3.552, 2.203], [-3.076, 3.552, 2.203], [-1.538, 6.215, 2.203], [-1.538, 0.888, 2.203], [0.0, 3.552, 2.203], [1.538, 6.215, 2.203], [0.0, 1.776, 2.826], [1.538, 4.44, 2.826], [-4.614, 4.44, 2.826], [4.614, 4.44, 2.826], [-3.076, 1.776, 2.826], [-1.538, 4.44, 2.826], [0.0, 7.103, 2.826], [-0.001, 1.775, 4.727], [1.538, 4.442, 4.725], [-4.617, 4.439, 4.726], [4.615, 4.44, 4.726], [-3.078, 1.774, 4.726], [-1.538, 4.437, 4.727], [0.002, 7.102, 4.726], [-6.154, 3.548, 5.355], [3.075, 3.554, 5.35], [-3.08, 3.549, 5.35], [-1.535, 6.214, 5.351], [-1.54, 0.888, 5.354], [0.003, 3.552, 5.353], [1.538, 6.215, 5.362], [-3.08, 3.546, 7.245], [3.074, 3.553, 7.245], [-1.534, 6.212, 7.246], [-1.542, 0.894, 7.252], [0.01, 3.549, 7.251], [-6.158, 3.542, 7.254], [1.537, 6.212, 7.265], [-3.077, 5.326, 7.834], [-1.532, 2.676, 7.856], [6.135, 5.322, 7.863], [1.548, 2.649, 7.862], [3.077, 5.328, 7.877], [0.002, 5.321, 7.879], [-4.62, 2.659, 7.875], [-3.072, 5.323, 9.72], [-1.521, 2.723, 9.768], [6.092, 5.309, 9.78], [1.584, 2.616, 9.776], [3.11, 5.324, 9.799], [-4.635, 2.69, 9.796], [-0.015, 5.296, 9.803], [-3.085, 3.573, 10.391], [3.106, 3.543, 10.414], [-1.555, 6.191, 10.413], [0.066, 3.524, 10.421], [-6.206, 3.505, 10.425], [-1.55, 0.957, 10.421], [1.539, 6.211, 10.449], [0.004, 1.792, 11.96], [-3.032, 1.884, 11.906], [1.611, 4.334, 11.944], [-0.129, 7.09, 11.956], [-3.112, 5.339, 12.206], [-1.571, 3.512, 13.998], [2.101, 2.358, 13.996], [5.456, 5.036, 13.949], [1.52, 6.155, 14.138], [-0.86, 5.782, 14.634], [3.212, 4.454, 14.733], [-4.007, 3.183, 14.217], [-0.097, 1.834, 15.009], [-3.146, 5.033, 16.102], [0.799, 4.143, 16.164], [-6.029, 2.708, 16.087], [-2.606, 1.561, 16.115], [-0.832, 5.9, 17.661], [3.19, 4.375, 17.604], [-3.971, 3.076, 17.997], [-0.151, 1.91, 17.682], [-1.653, 3.723, 18.448], [2.175, 2.243, 18.443], [1.557, 6.058, 18.421], [5.372, 5.022, 18.502], [-3.22, 5.46, 19.944], [0.637, 3.937, 20.027], [-6.108, 2.541, 19.918], [-2.318, 1.536, 19.974], [-1.673, 3.778, 21.425], [2.188, 2.09, 21.334], [1.6, 6.109, 21.294], [5.346, 5.031, 21.267], [-0.749, 5.992, 22.067], [3.067, 4.275, 22.072], [-3.912, 3.018, 22.219], [-0.156, 1.952, 22.198]]}, "structure_relaxed_in_r2scan": {"lattice_angstrom": [[6.152, 5.327, 0.0], [-7.689, 2.664, 0.0], [1.046, 1.486, 39.161]], "species": ["Mg", "Mg", "Mg", "Mg", "Ga", "Ga", "Ga", "Ga", "Ga", "Ga", "Ga", "Ga", "Ga", "Si", "Si", "Si", "Si", "Si", "Si", "Si", "C", "C", "C", "C", "C", "C", "C", "Si", "Si", "Si", "Si", "Si", "Si", "Si", "C", "C", "C", "C", "C", "C", "C", "Si", "Si", "Si", "Si", "Si", "Si", "Si", "C", "C", "C", "C", "C", "C", "C", "Si", "Si", "Si", "Si", "Si", "Si", "Si", "C", "C", "C", "C", "C", "C", "C", "Si", "Si", "Si", "Si", "Si", "Si", "Si", "C", "C", "C", "C", "C", "C", "C", "Si", "Si", "Si", "Si", "Si", "Si", "Si", "C", "C", "C", "C", "C", "C", "C", "Si", "Si", "Si", "Si", "Si", "Si", "Si", "C", "C", "C", "C", "C", "C", "C", "Si", "Si", "Si", "Si", "Si", "Si", "Si", "C", "C", "C", "C", "C", "C", "C", "Si", "Si", "Si", "Si", "Si", "Si", "Si", "C", "C", "C", "C", "C", "C", "C", "Mg", "Mg", "Mg", "Mg", "Mg", "Ga", "Ga", "Ga", "Ga", "Ga", "Ga", "Ga", "Ga", "Mg", "Mg", "Mg", "Mg", "Ga", "Ga", "Ga", "Ga", "Ga", "Ga", "Ga", "Ga", "Mg", "Mg", "Mg", "Mg", "Ga", "Ga", "Ga", "Ga", "Ga", "Ga", "Ga", "Ga"], "cartesian_positions_angstrom": [[3.629, 3.69, -15.126], [0.185, 3.887, -15.117], [-6.411, 3.512, -15.03], [-3.014, 3.37, -14.985], [1.453, 6.427, -14.452], [-1.568, 0.981, -14.474], [1.613, 2.715, -12.879], [-3.033, 5.248, -12.849], [-1.606, 7.728, -12.822], [-1.25, 2.924, -12.83], [-0.239, 5.393, -12.845], [3.051, 4.964, -12.811], [-4.689, 3.017, -12.781], [-1.527, 2.668, -10.399], [-1.54, 7.983, -10.392], [-4.611, 2.674, -10.388], [3.079, 5.32, -10.392], [1.538, 2.662, -10.399], [0.0, 5.336, -10.399], [-3.074, 5.32, -10.39], [-1.539, 0.892, -9.778], [1.545, 6.219, -9.781], [-3.069, 3.547, -9.759], [-6.155, 3.551, -9.762], [0.006, 3.559, -9.764], [3.079, 3.548, -9.759], [-1.537, 6.212, -9.754], [-1.538, 0.89, -7.875], [1.541, 6.216, -7.876], [-3.072, 3.55, -7.869], [-6.152, 3.552, -7.871], [0.003, 3.555, -7.872], [3.078, 3.551, -7.869], [-1.537, 6.214, -7.868], [-4.612, 4.438, -7.25], [-3.075, 1.775, -7.25], [0.003, 7.102, -7.252], [1.541, 4.442, -7.251], [-0.0, 1.777, -7.252], [4.616, 4.442, -7.25], [-1.536, 4.439, -7.246], [-0.0, 1.776, -5.353], [1.539, 4.44, -5.353], [-4.613, 4.44, -5.353], [4.615, 4.441, -5.353], [-3.075, 1.775, -5.352], [-1.537, 4.44, -5.352], [0.001, 7.103, -5.354], [-6.152, 3.552, -4.725], [3.077, 3.552, -4.725], [-3.075, 3.552, -4.724], [-1.537, 6.216, -4.724], [-1.538, 0.888, -4.724], [0.001, 3.552, -4.724], [1.538, 6.216, -4.724], [-6.152, 3.552, -2.832], [3.076, 3.552, -2.832], [-3.076, 3.552, -2.832], [-1.538, 6.215, -2.832], [-1.538, 0.888, -2.832], [0.0, 3.552, -2.832], [1.538, 6.215, -2.832], [-4.614, 2.664, -2.209], [-3.076, 5.327, -2.209], [-1.538, 2.664, -2.209], [0.0, 5.327, -2.209], [0.0, 0.0, -2.209], [1.538, 2.664, -2.209], [3.076, 5.327, -2.209], [-4.614, 2.664, -0.315], [-3.076, 5.327, -0.315], [-1.538, 2.664, -0.315], [0.0, 5.327, -0.315], [0.0, 0.0, -0.315], [1.538, 2.664, -0.315], [3.076, 5.327, -0.315], [-6.152, 3.552, 0.315], [3.076, 3.552, 0.315], [-3.076, 3.552, 0.315], [-1.538, 6.215, 0.315], [-1.538, 0.888, 0.315], [0.0, 3.552, 0.315], [1.538, 6.215, 0.315], [-6.152, 3.552, 2.203], [3.076, 3.552, 2.203], [-3.076, 3.552, 2.203], [-1.538, 6.215, 2.203], [-1.538, 0.888, 2.203], [0.0, 3.552, 2.203], [1.538, 6.215, 2.203], [0.0, 1.776, 2.826], [1.538, 4.44, 2.826], [-4.614, 4.44, 2.826], [4.614, 4.44, 2.826], [-3.076, 1.776, 2.826], [-1.538, 4.44, 2.826], [0.0, 7.103, 2.826], [-0.0, 1.775, 4.725], [1.538, 4.441, 4.724], [-4.616, 4.44, 4.725], [4.615, 4.44, 4.725], [-3.078, 1.774, 4.724], [-1.537, 4.437, 4.725], [0.002, 7.102, 4.724], [-6.153, 3.548, 5.352], [3.075, 3.554, 5.35], [-3.078, 3.549, 5.349], [-1.534, 6.214, 5.349], [-1.54, 0.889, 5.352], [0.004, 3.551, 5.352], [1.538, 6.214, 5.359], [-3.078, 3.547, 7.24], [3.075, 3.555, 7.24], [-1.533, 6.214, 7.24], [-1.54, 0.894, 7.246], [0.009, 3.549, 7.246], [-6.157, 3.543, 7.247], [1.538, 6.213, 7.26], [-3.076, 5.328, 7.831], [-1.531, 2.676, 7.858], [6.136, 5.324, 7.861], [1.548, 2.65, 7.861], [3.08, 5.331, 7.876], [0.004, 5.32, 7.873], [-4.62, 2.662, 7.872], [-3.072, 5.326, 9.703], [-1.526, 2.723, 9.76], [6.094, 5.307, 9.766], [1.584, 2.621, 9.766], [3.112, 5.324, 9.785], [-4.628, 2.693, 9.779], [-0.017, 5.298, 9.781], [-3.084, 3.576, 10.396], [3.105, 3.542, 10.41], [-1.555, 6.195, 10.406], [0.062, 3.53, 10.423], [-6.204, 3.505, 10.426], [-1.548, 0.953, 10.426], [1.541, 6.213, 10.442], [0.005, 1.802, 11.897], [-3.046, 1.894, 11.884], [1.63, 4.363, 11.898], [-0.099, 7.061, 11.882], [-3.086, 5.281, 12.162], [-1.593, 3.521, 14.017], [2.134, 2.302, 13.958], [5.287, 5.007, 14.057], [1.482, 6.205, 14.131], [-0.855, 5.815, 14.44], [3.088, 4.44, 14.766], [-3.933, 3.19, 14.344], [-0.031, 1.83, 14.869], [-3.035, 5.136, 16.143], [0.685, 4.208, 16.175], [-6.039, 2.637, 16.137], [-2.51, 1.514, 16.154], [-0.833, 5.907, 17.808], [3.11, 4.363, 17.651], [-3.906, 3.09, 17.955], [-0.056, 1.872, 17.644], [-1.604, 3.67, 18.373], [2.209, 2.197, 18.446], [1.53, 6.112, 18.372], [5.301, 5.027, 18.418], [-3.183, 5.446, 19.932], [0.65, 3.958, 19.995], [-6.198, 2.547, 19.914], [-2.348, 1.518, 19.987], [-1.634, 3.74, 21.427], [2.19, 2.112, 21.345], [1.548, 6.182, 21.337], [5.308, 5.011, 21.34], [-0.747, 5.973, 22.07], [3.046, 4.333, 22.02], [-3.845, 3.08, 22.203], [-0.098, 1.926, 22.217]]}}], "notes_on_the_results": {"notes": ["the search could add or remove atoms at the chemical potentials given, as if from a reservoir, and the interface energy includes what that gained; had the two crystals been their only source, with pure elements left over, the same cells would give 1.35 J/m², or less if those elements reacted in turn"]}, "run_times": ["structure search with the learned potential PET-MAD, 2 runs (163 to 176 atoms): 834 to 901 s each on 16 vCPUs (AMD EPYC).", "r²SCAN relaxation in our DFT code, 2 runs (163 to 176 atoms): 76 to 156 s each on 16 vCPUs (Intel Xeon).", "r²SCAN single point in our DFT code (163 atoms): 319 s on 16 vCPUs (Intel Xeon).", "r²SCAN single point in our DFT code (176 atoms): 329 s on 16 vCPUs (Intel Xeon)."]}